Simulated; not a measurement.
{"formula": "Y6InTe5", "space_group": "C2/m", "property": "optical response and colour of a metal", "method": {"name": "r²SCAN+rVV10", "program": "dft", "known_error": "In our tests on 21 metals, its reflectance near 633 nm missed the measured one by 4 percentage points in the median, but by 19 to 28 in copper, TiN and AuAl₂, and in an earlier test by 38 in VN."}, "notes": ["The spectrum is that of independent particles, without local fields or spin–orbit coupling. The free electrons' damping isn't calculated, but taken as 0.1 eV. The transitions between bands are smeared by 0.1 eV, and their lifetimes, which would smooth peaks and dips, are left out.", "A reflectance is a flat surface's at normal incidence, and the colour is that of its mirror reflection in daylight. They and ε are means over polarisations. The film is free-standing and has that mean ε, and the sunlight is AM1.5G. The sphere is far smaller than the wavelength, and a value for a range is a mean over photon energy. The dip is the lowest clear local minimum from 390 to 750 nm, and its place is only rough.", "The lowest plasmon is taken as the first energy at which ε₁ rises through zero with an ε₂ under 2, or under 5 if that zero is sharp. The strongest peak of energy loss can lie far higher. Over 8 eV ε₁ often grazes zero, so the plasmon can be many eV wide, and another zero could have counted. Its energy hasn't been tested against measurement."], "structure": {"cell": {"a": 7.556, "b": 13.058, "c": 7.544, "beta": 109.43}, "sites": [["Y", "4i", 0.2387, 0, 0.7546], ["Y", "8j", 0.2409, 0.161, 0.2418], ["In", "2a", 0, 0, 0], ["Te", "2d", 0, 0.5, 0.5], ["Te", "4g", 0, 0.3346, 0], ["Te", "4h", 0, 0.1717, 0.5]], "relaxed_in": "r²SCAN+rVV10", "starting_structure": "a calculated one from the Alexandria database"}, "values": {"unscreened_plasma_energy_of_free_electrons_eV": 3.93, "least_unscreened_plasma_energy_over_polarisations_eV": 3.82, "polarisation_of_plasmon_and_onset": "none, as they are those of the mean ε", "lowest_plasmon_eV": 15.54, "interband_onset_eV": null, "reflectance_percent": {"450 nm": 26, "550 nm": 36, "633 nm": 37, "650 nm": 37}, "permittivity_at_633_nm": {"ε1": 2.5, "ε2": 9.4}, "dip_in_reflectance": {"wavelength_nm": 400, "reflectance_percent": 22}, "interband_ε2": {"0.5 eV": 13, "0.75 eV": 4.1, "1 eV": 4.2, "1.25 eV": 7.0, "1.5 eV": 9.3, "2 eV": 9.1, "3 eV": 4.7, "5 eV": 8.1}, "colour_CIELAB": {"L*": 66, "a*": -3, "b*": 12, "C*": 13}, "sunlight_absorbed_by_an_opaque_piece_percent": 58, "daylight_through_a_10_nm_film_percent": 47, "width_of_hyperbolic_range_eV": 0.0, "absorption_of_a_small_sphere_in_water_um2_per_um3": {"400 to 700 nm": 21, "700 to 1350 nm": 13}, "mean_interband_ε2_from_800_to_2500_nm": 6.4}, "ground_state": {"method": "r²SCAN+rVV10", "program": "dft", "energy_above_hull_meV_per_atom": 0, "magnetic_order": "none"}, "notes_on_the_results": {"notes": ["The free electrons' plasma energy is 3.93 eV (4.0 at 37° from c, 3.9 along b and 3.8 at 18° from a). The mean ε₁ first rises through zero at 1.16 eV, but with an ε₂ of 6.8 that is too damped to count as a plasmon. The lowest zero that is sharp, or has little loss, is the plasmon at 15.54 eV.", "Up to 8 eV, the mean ε₂ of the transitions between bands has local peaks of 9.2 at 1.8 eV and 8.8 at 5.7 eV. It is already over 1 at 0.3 eV, the lowest energy that is looked at, so no onset is given. A clear window, in which it stays under 1 just above the plasmon, is looked for only where the plasmon lies under 5 eV.", "Between 0.5 and 5 eV, a small sphere of it in water absorbs with its most prominent peak at 2.64 eV, where its cross-section for each volume is 26 μm² per μm³ and ε is 1.6 + 6.4i for the polarisation that absorbs most. By 5 eV that cross-section has risen further, to 41. The sphere's plasmon needs ε₁ near −3.5 and a small ε₂.", "From 5.94 eV to 6.09 eV, ε₁ is negative for one polarisation and positive for another, and that is the widest of several such stretches. But to count as hyperbolic it has to be larger in size than ε₂ in both, and no such range is 0.05 eV wide. Within that stretch it comes nearest at 6.01 eV, where ε is −0.46 + 8.6i at 8° from a and 0.42 + 8.6i along b."]}, "run_times": {"this_property": ["r²SCAN+rVV10 single point with independent-particle optics (12 atoms, 192 k-points, 96-point k-mesh for the optics, 206 bands, k·p interpolation between the k-points): 60 s on 16 vCPUs (AMD EPYC)."]}}